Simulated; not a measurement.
{"formula": "Be3Mn4Si3O12S", "space_group": "P-43n", "property": "the elastic constants, and the bulk, shear and Young's moduli", "method": {"name": "small strains, starting from the crystal as relaxed in optB88-vdW", "program": "VASP 6.6.1", "run_in": "optB88-vdW", "as_run": ["VASP strained the relaxed crystal, in optB88-vdW."], "in_general": "The cell is strained slightly along each independent direction, its atoms are relaxed, and the elastic constants are read from the stresses, in the ground state's own method and magnetic order. The moduli are Hill's means for a dense polycrystal at 0 K. They say how a perfect crystal gives at first, and nothing of when it yields or breaks. Our DFT code, VASP or ABINIT gives the forces and stresses, and our own scripts fit the constants to them. Outside our DFT code they also relax the atoms, and they correct VASP's stress for its cutoff."}, "notes": ["VASP strained the relaxed crystal, in optB88-vdW."], "structure": {"cell": {"a": 8.278}, "sites": [["Be", "6c", 0.25, 0.5, 0], ["Mn", "8e", 0.1668, 0.1668, 0.1668], ["Si", "6d", 0.25, 0, 0.5], ["O", "24i", 0.0874, 0.3602, 0.6396], ["S", "2a", 0, 0, 0]], "relaxed_in": "optB88-vdW", "starting_structure": "a calculated one from the Materials Project"}, "values": {"bulk_modulus_in_GPa": 116, "shear_modulus_in_GPa": 43, "Young's_modulus_in_GPa": 115}, "notes_on_the_results": {"notes": ["Elastic constants in GPa (atoms relaxed under strains of about 1%, averaged over magnetic domains): C₁₁ = 160, C₁₂ = 94.3, C₄₄ = 51.5.", "A polycrystal, by Hill's mean: bulk modulus 116 GPa, shear modulus 42.9 GPa, Young's modulus 115 GPa, Poisson's ratio 0.34."]}, "run_times": {"this_calculation": ["The learned potential PET-OMat, finite-difference Hessian to precondition DFT's relaxation, 5 runs (46 atoms): 14 to 29 s each on 4 vCPUs (AMD EPYC), summing to 1.8 min.", "VASP, optB88-vdW relaxation in a fixed cell for the elastic constants, 5 runs (46 atoms, 36 k-points, spin-polarised): from 16 min (2 steps) to 42 min (4 steps) on 32 vCPUs (AMD EPYC), summing to 2.5 h.", "Together these used 81 vCPU-hours."]}}